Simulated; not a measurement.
{"formula": "BaO2", "space_group": "C2/c", "property": "infrared spectrum", "method": {"name": "r²SCAN, from the harmonic vibrations at Γ and the Born charges", "program": "dft", "known_error": "In our tests of r²SCAN on 200 measured infrared and Raman lines of 41 crystals, half of the frequencies were within 1.6% and nine in ten within 7%, soft ones worst, but no intensity was compared with a measurement."}, "notes": ["By symmetry, the optical modes are 4Ag + 5Bg, seen in Raman spectra alone; and 3Au + 3Bu, seen in infrared spectra alone.", "Only a few kinds of bond are examined in naming a mode's motion, so it may also stretch others.", "The lines are at their harmonic, transverse frequencies. Stability away from Γ wasn't calculated. Intensities are areas, averaged over directions and for a mole of the formula as it's written. A relative one has the largest as 100, and is null where symmetry forbids the line. Brackets give the direction of the field that is absorbed. Only the main shares of the kinetic energy are given.", "The remaining notes are on the crystal's structure and ground state.", "The gap in r²SCAN is typically 20 to 30% too narrow, by our tests."], "values": {"infrared_active_lines": 6, "strongest_line_cm-1": 182, "its_intensity_km_per_mol": 313, "total_intensity_km_per_mol": 940, "highest_polar_longitudinal_frequency_cm-1": 372, "lines": [{"frequency_cm-1": 69, "symmetry": "Bg", "relative_intensity": null, "raman_active": true, "kinetic_energy": "Ba 95%"}, {"frequency_cm-1": 85, "symmetry": "Ag", "relative_intensity": null, "raman_active": true, "kinetic_energy": "Ba 93%"}, {"frequency_cm-1": 117, "symmetry": "Bu (⊥ b)", "relative_intensity": 59, "raman_active": false, "kinetic_energy": "O 87%", "motion": "shifts O₂ groups"}, {"frequency_cm-1": 135, "symmetry": "Ag", "relative_intensity": null, "raman_active": true, "kinetic_energy": "O 94%", "motion": "turns O₂ groups"}, {"frequency_cm-1": 143, "symmetry": "Bg", "relative_intensity": null, "raman_active": true, "kinetic_energy": "Ba 59%, O 41%"}, {"frequency_cm-1": 155, "symmetry": "Au (∥ b)", "relative_intensity": 71, "raman_active": false, "kinetic_energy": "O 87%", "motion": "shifts O₂ groups"}, {"frequency_cm-1": 181, "symmetry": "Bg", "relative_intensity": null, "raman_active": true, "kinetic_energy": "O 57%, Ba 43%", "motion": "turns O₂ groups"}, {"frequency_cm-1": 182, "symmetry": "Bu (⊥ b)", "relative_intensity": 100, "raman_active": false, "kinetic_energy": "O 82%, Ba 18%", "motion": "shifts O₂ groups"}, {"frequency_cm-1": 227, "symmetry": "Au (∥ b)", "relative_intensity": 21, "raman_active": false, "kinetic_energy": "O 96%", "motion": "shifts O₂ groups"}, {"frequency_cm-1": 227, "symmetry": "Ag", "relative_intensity": null, "raman_active": true, "kinetic_energy": "O 99%", "motion": "turns O₂ groups"}, {"frequency_cm-1": 228, "symmetry": "Bg", "relative_intensity": null, "raman_active": true, "kinetic_energy": "O 97%", "motion": "turns O₂ groups"}, {"frequency_cm-1": 232, "symmetry": "Bu (⊥ b)", "relative_intensity": 38, "raman_active": false, "kinetic_energy": "O 94%", "motion": "shifts O₂ groups"}, {"frequency_cm-1": 310, "symmetry": "Au (∥ b)", "relative_intensity": 11, "raman_active": false, "kinetic_energy": "O 98%", "motion": "shifts O₂ groups"}, {"frequency_cm-1": 938, "symmetry": "Bg", "relative_intensity": null, "raman_active": true, "kinetic_energy": "O 100%", "motion": "stretches O–O"}, {"frequency_cm-1": 939, "symmetry": "Ag", "relative_intensity": null, "raman_active": true, "kinetic_energy": "O 100%", "motion": "stretches O–O"}]}, "structure": {"cell": {"a": 6.978, "b": 4.308, "c": 6.764, "beta": 101.95}, "sites": [["Ba", "4e", 0, 0.1712, 0.25], ["O", "8f", 0.1882, 0.371, 0.9433]], "relaxed_in": "r²SCAN", "starting_structure": "a calculated one from the Alexandria database"}, "ground_state": {"method": "r²SCAN", "program": "dft", "energy_above_hull_meV_per_atom": 32, "magnetic_order": "none"}, "notes_on_the_results": {"notes": ["The Born charges, as means over directions and each element's atoms, are 2.88 for Ba and −1.44 for O.", "The remaining notes are on the crystal's structure and ground state.", "The crystal lies 32 meV per atom above another structure of this formula, a measured one (COD 9013413) in space group I4/mmm."]}, "run_times": {"this_property": ["r²SCAN DFPT Γ-point phonons, permittivity and Born charges with their ground state (6 atoms, 96 k-points, further k-points of its own for the field's response): 13 s on 16 vCPUs (AMD EPYC)."]}}